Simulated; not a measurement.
{"material": "Ni₂In on GaN(000-1)", "family": "contacts to nitride semiconductors", "design": {"semiconductor": "GaN", "face": "(000-1)", "contact": "Ni2In"}, "name": "Ni₂In on GaN(000-1)", "semiconductor": "GaN", "semiconductor_face": "(000-1)", "contact": "Ni2In", "contact_structure": "relaxed from COD 7063465", "contact_space_group": "P6_3/mmc", "spin": "none, so any magnetic order is left out", "terminating_element": null, "segregated_element": null, "method": "Periodic cells of alternating semiconductor and contact, each with two interfaces and its own orientation of the contact, which takes the strain. The learned potential PET-MAD chose each cell's endings and arrangement. Our DFT code then relaxed all but the semiconductor's middle in r²SCAN (PAW, 480 eV). A barrier joins r²SCAN's Fermi level to the bulk's HSE06 band edges through the electrostatic potential in that middle, with spin–orbit coupling in the valence edge. It is the named face's, and the interface energy is the mean of that face's and the opposite one's. The interface energy is against the bulk semiconductor and a bulk supercell of the strained contact that is free to distort, at the chemical potentials given, which are in the middle of any range that is left free, and against the pure element for any added atoms. That supercell has the area in which the cell was searched, and is at least 8 Å thick. The interface energy with no reservoir has each cell at the potentials that favour it least, of those that the two crystals allow. A relaxation has settled once its forces are under 0.12 eV/Å and the next step promises under 0.03 eV, or once they are under 0.35 eV/Å and two steps have gained under 0.03 eV.", "check_against_measurements": {"summary": "This method failed its comparison with measurements on such contacts. Against published electron barriers of 13 contacts on GaN and AlN, it was 1.16 eV off (root mean square), though studies of n-type and p-type layers differ by more than that among themselves. Within one study, the difference between two contacts was 1.00 eV off, which is worse than the 0.42 eV of predicting none. AlGaN₂, BN, most compounds and interface energies are unchecked. That comparison came before the search was made to favour stoichiometric faces, and a rerun of most of its cases was still worse than predicting none. The calculated gaps of GaN and AlN are 3.15 and 5.61 eV, against a measured 3.43 (Liu et al., MRS Proceedings) and 6.02 (Physical Review B 82, 075208, 2010). So these values are this method's, and aren't known to be a real contact's.", "properties": {}}, "notes": ["with one cell, the barrier is that of the arrangement found, and another search could give a different one", "on this polar face the barrier is rough, as the potential's slope in the semiconductor's middle is followed in a straight line to the face", "every interface is clean and at 0 K; the search lets the outer 3 to 4 Å of each crystal mix, which for a reactive metal can take up most or all of the contact, as that may be only 11 Å thick", "the search is short and can miss the lowest arrangement, and the barriers have no image lowering or band bending", "the k-mesh is shifted to leave out the zone's centre, so states at a band's very edge aren't sampled; a negative barrier means that the Fermi level lies in the band, and its size is rough", "VASP supplied the band edges' small steps from the k-mesh to the true extrema, and the spin–orbit shift", "in choosing the cells, any more or less N than a stoichiometric face has was priced at whichever end of the semiconductor's range of chemical potentials favours it least", "the search could add or remove outer atoms, so the element that meets the contact needn't be the one that usually ends this face"], "electron_barrier_eV": 1.93, "hole_barrier_eV": 1.22, "hse06_band_gap_eV": 3.15, "interface_energy_J_per_m2": 1.39, "interface_energy_with_no_reservoir_J_per_m2": 1.4, "values_are": "means over the cells", "cells_without_a_result": 0, "barrier_standard_error_eV": 0.27, "barrier_standard_error_is": "from the 0.27 eV by which such a contact's cells usually scatter", "chemical_potentials_against_the_elements_eV": {"Ga": -0.65, "N": -0.65, "Ni": -0.01, "In": -0.02}, "cells": [{"contact_face": "(0001)", "contact_strains_percent": [-1.1, -1.1], "area_angstrom2": 61.6, "formula": "Ga63In25N63Ni41", "electron_barrier_eV": 1.93, "hole_barrier_eV": 1.22, "interface_energy_J_per_m2": 1.39, "rough_electron_barrier_at_the_opposite_face_eV": 0.74, "k_mesh": [4, 4, 1], "largest_force_eV_per_angstrom": 0.084, "relaxation_settled": true, "thickest_mixed_layer_angstrom": 0.0, "contact_atoms": 66, "contact_atoms_over_3.6_angstrom_from_the_semiconductors": 52, "structure_from_the_learned_potential": {"lattice_angstrom": [[6.377, 5.523, 0.0], [-7.971, 2.761, 0.0], [2.096, 2.065, 39.446]], "species": ["In", "In", "Ni", "Ni", "In", "In", "Ni", "Ni", "Ni", "Ni", "Ni", "In", "Ni", "Ni", "In", "In", "In", "Ni", "Ga", "Ga", "Ga", "Ga", "Ga", "Ga", "N", "N", "N", "N", "Ga", "N", "N", "N", "Ga", "Ga", "Ga", "Ga", "Ga", "Ga", "Ga", "N", "N", "N", "N", "N", "N", "N", "Ga", "Ga", "Ga", "Ga", "Ga", "Ga", "Ga", "N", "N", "N", "N", "N", "N", "N", "Ga", "Ga", "Ga", "Ga", "Ga", "Ga", "Ga", "N", "N", "N", "N", "N", "N", "N", "Ga", "Ga", "Ga", "Ga", "Ga", "Ga", "Ga", "N", "N", "N", "N", "N", "N", "N", "Ga", "Ga", "Ga", "Ga", "Ga", "Ga", "Ga", "N", "N", "N", "N", "N", "N", "N", "Ga", "Ga", "Ga", "Ga", "Ga", "Ga", "Ga", "N", "N", "N", "N", "N", "N", "N", "Ga", "Ga", "Ga", "Ga", "Ga", "Ga", "Ga", "N", "N", "N", "N", "N", "N", "N", "Ga", "Ga", "Ga", "Ga", "Ga", "Ga", "Ga", "N", "N", "N", "N", "N", "N", "N", "Ni", "Ni", "In", "In", "Ni", "In", "In", "In", "Ni", "Ni", "Ni", "Ni", "Ni", "Ni", "In", "Ni", "In", "In", "In", "Ni", "Ni", "Ni", "Ni", "Ni", "In", "In", "In", "In", "Ni", "Ni", "Ni", "Ni", "Ni", "Ni", "Ni", "Ni", "In", "In", "In", "In", "Ni", "Ni", "Ni", "Ni", "Ni", "Ni", "Ni", "Ni"], "cartesian_positions_angstrom": [[-0.937, 6.233, -15.514], [2.638, 4.894, -15.835], [-6.755, 3.15, -15.931], [-3.432, 5.939, -16.11], [-4.296, 3.615, -15.514], [-0.238, 2.422, -15.664], [-2.657, 1.679, -15.663], [5.254, 5.392, -14.608], [1.384, 6.834, -14.49], [-1.903, 4.09, -14.512], [2.097, 2.678, -14.442], [0.447, 4.36, -13.358], [-1.099, 6.387, -12.828], [2.935, 5.095, -13.318], [-6.606, 3.211, -13.315], [-3.521, 5.847, -13.403], [-2.497, 1.942, -13.162], [1.43, 6.644, -12.187], [-0.078, 5.532, -10.668], [3.208, 5.48, -10.841], [-1.61, 2.721, -10.716], [-4.778, 2.818, -10.604], [-3.13, 5.545, -10.681], [1.603, 2.76, -10.697], [-0.006, 3.664, -10.108], [1.596, 6.425, -10.067], [-6.402, 3.699, -10.052], [-3.174, 3.702, -10.047], [-1.577, 8.21, -10.756], [-1.579, 0.863, -10.097], [3.188, 3.66, -10.08], [-1.603, 6.449, -9.934], [1.592, 6.433, -8.084], [-0.006, 3.674, -8.095], [-3.188, 3.687, -8.067], [-1.593, 0.901, -8.124], [3.184, 3.684, -8.1], [-1.599, 6.445, -8.01], [-6.394, 3.688, -8.071], [6.374, 5.532, -7.446], [1.59, 2.766, -7.474], [-4.795, 2.756, -7.483], [-1.597, 2.749, -7.491], [0.006, 5.508, -7.459], [-3.207, 5.521, -7.447], [3.186, 5.519, -7.481], [-4.786, 2.756, -5.505], [-3.194, 5.523, -5.488], [-1.593, 2.754, -5.513], [-0.0, 5.514, -5.494], [-0.002, 0.009, -5.487], [1.597, 2.762, -5.506], [3.191, 5.523, -5.509], [-6.372, 3.682, -4.879], [3.184, 3.686, -4.878], [-3.191, 3.675, -4.886], [-1.592, 6.446, -4.882], [-1.6, 0.92, -4.877], [-0.002, 3.674, -4.881], [1.591, 6.439, -4.881], [-6.377, 3.682, -2.917], [3.188, 3.682, -2.917], [-3.188, 3.682, -2.917], [-1.594, 6.443, -2.917], [-1.594, 0.92, -2.917], [0.0, 3.682, -2.917], [1.594, 6.443, -2.917], [-4.783, 2.761, -2.277], [-3.188, 5.522, -2.277], [-1.594, 2.761, -2.277], [0.0, 5.522, -2.277], [0.0, 0.0, -2.277], [1.594, 2.761, -2.277], [3.188, 5.522, -2.277], [-4.783, 2.761, -0.32], [-3.188, 5.522, -0.32], [-1.594, 2.761, -0.32], [0.0, 5.522, -0.32], [0.0, 0.0, -0.32], [1.594, 2.761, -0.32], [3.188, 5.522, -0.32], [-6.377, 3.682, 0.32], [3.188, 3.682, 0.32], [-3.188, 3.682, 0.32], [-1.594, 6.443, 0.32], [-1.594, 0.92, 0.32], [0.0, 3.682, 0.32], [1.594, 6.443, 0.32], [-6.377, 3.682, 2.277], [3.188, 3.682, 2.277], [-3.188, 3.682, 2.277], [-1.594, 6.443, 2.277], [-1.594, 0.92, 2.277], [0.0, 3.682, 2.277], [1.594, 6.443, 2.277], [-4.783, 2.761, 2.917], [-3.188, 5.522, 2.917], [-1.594, 2.761, 2.917], [0.0, 5.522, 2.917], [0.0, 0.0, 2.917], [1.594, 2.761, 2.917], [3.188, 5.522, 2.917], [-4.779, 2.765, 4.871], [-3.187, 5.522, 4.868], [-1.593, 2.759, 4.871], [-0.002, 5.524, 4.868], [-0.0, 0.004, 4.868], [1.591, 2.764, 4.869], [3.192, 5.525, 4.871], [-6.379, 3.683, 5.503], [3.189, 3.68, 5.498], [-3.183, 3.685, 5.51], [-1.596, 6.447, 5.509], [-1.59, 0.919, 5.516], [-0.004, 3.684, 5.508], [1.592, 6.442, 5.497], [3.192, 3.679, 7.448], [1.59, 6.444, 7.449], [-6.38, 3.684, 7.458], [-1.596, 6.455, 7.463], [-3.179, 3.683, 7.468], [-0.01, 3.686, 7.465], [-1.588, 0.923, 7.476], [-4.783, 2.762, 8.078], [3.181, 5.519, 8.074], [-0.007, 5.53, 8.099], [1.591, 2.767, 8.082], [-1.587, 8.287, 8.116], [-3.186, 5.529, 8.09], [-1.591, 2.759, 8.115], [-4.77, 2.765, 10.023], [3.167, 5.501, 10.02], [-0.015, 5.554, 10.05], [1.594, 2.775, 10.025], [-1.575, 8.287, 10.096], [-3.193, 5.535, 10.056], [-1.601, 2.754, 10.092], [-6.352, 3.698, 10.668], [1.592, 6.451, 10.656], [-1.604, 0.902, 10.661], [0.0, 3.703, 10.659], [-3.189, 3.689, 10.651], [-1.598, 6.45, 10.71], [3.174, 3.672, 10.691], [4.476, 5.757, 12.361], [-3.206, 3.737, 12.524], [-5.841, 4.057, 12.749], [1.892, 6.522, 12.822], [3.28, 3.721, 12.615], [0.096, 3.891, 12.791], [-1.99, 6.413, 12.908], [-1.766, 2.038, 14.008], [1.941, 4.422, 14.491], [-0.028, 5.83, 14.578], [0.855, 2.253, 14.719], [-4.237, 3.004, 14.575], [4.293, 4.875, 14.638], [-2.345, 4.516, 14.622], [-4.604, 5.372, 15.736], [-2.025, 6.419, 16.045], [-6.562, 2.658, 15.555], [-3.826, 0.924, 16.105], [-0.48, 3.848, 16.213], [-0.906, 0.907, 16.094], [0.174, 6.126, 17.348], [4.15, 4.738, 17.305], [-3.057, 3.451, 17.047], [1.051, 1.971, 17.273], [1.803, 4.234, 18.47], [-2.21, 5.708, 18.626], [-1.431, 1.544, 18.524], [-5.423, 2.883, 18.669], [-3.826, 1.024, 18.679], [-7.781, 2.463, 17.924], [-0.606, 3.851, 18.722], [-4.566, 5.146, 18.302], [0.24, 6.051, 19.885], [4.079, 4.774, 19.844], [-2.997, 3.357, 19.801], [0.954, 2.025, 19.827], [-3.863, 1.139, 21.295], [-7.802, 2.421, 20.698], [-0.664, 3.814, 21.228], [-4.613, 5.185, 20.922], [1.761, 4.302, 21.183], [-2.238, 5.725, 21.347], [-1.432, 1.467, 21.102], [-5.545, 2.959, 21.457], [0.109, 6.109, 22.416], [4.186, 4.69, 22.346], [-3.022, 3.474, 22.43], [0.946, 2.006, 22.402]]}, "structure_relaxed_in_r2scan": {"lattice_angstrom": [[6.377, 5.523, 0.0], [-7.971, 2.761, 0.0], [2.115, 2.039, 39.394]], "species": ["In", "In", "Ni", "Ni", "In", "In", "Ni", "Ni", "Ni", "Ni", "Ni", "In", "Ni", "Ni", "In", "In", "In", "Ni", "Ga", "Ga", "Ga", "Ga", "Ga", "Ga", "N", "N", "N", "N", "Ga", "N", "N", "N", "Ga", "Ga", "Ga", "Ga", "Ga", "Ga", "Ga", "N", "N", "N", "N", "N", "N", "N", "Ga", "Ga", "Ga", "Ga", "Ga", "Ga", "Ga", "N", "N", "N", "N", "N", "N", "N", "Ga", "Ga", "Ga", "Ga", "Ga", "Ga", "Ga", "N", "N", "N", "N", "N", "N", "N", "Ga", "Ga", "Ga", "Ga", "Ga", "Ga", "Ga", "N", "N", "N", "N", "N", "N", "N", "Ga", "Ga", "Ga", "Ga", "Ga", "Ga", "Ga", "N", "N", "N", "N", "N", "N", "N", "Ga", "Ga", "Ga", "Ga", "Ga", "Ga", "Ga", "N", "N", "N", "N", "N", "N", "N", "Ga", "Ga", "Ga", "Ga", "Ga", "Ga", "Ga", "N", "N", "N", "N", "N", "N", "N", "Ga", "Ga", "Ga", "Ga", "Ga", "Ga", "Ga", "N", "N", "N", "N", "N", "N", "N", "Ni", "Ni", "In", "In", "Ni", "In", "In", "In", "Ni", "Ni", "Ni", "Ni", "Ni", "Ni", "In", "Ni", "In", "In", "In", "Ni", "Ni", "Ni", "Ni", "Ni", "In", "In", "In", "In", "Ni", "Ni", "Ni", "Ni", "Ni", "Ni", "Ni", "Ni", "In", "In", "In", "In", "Ni", "Ni", "Ni", "Ni", "Ni", "Ni", "Ni", "Ni"], "cartesian_positions_angstrom": [[-0.887, 6.294, -15.442], [2.652, 4.931, -15.815], [-6.73, 3.194, -15.91], [-3.372, 6.016, -15.98], [-4.272, 3.668, -15.536], [-0.22, 2.439, -15.528], [-2.634, 1.712, -15.632], [5.297, 5.403, -14.489], [1.443, 6.882, -14.498], [-1.877, 4.147, -14.47], [2.128, 2.732, -14.4], [0.481, 4.438, -13.36], [-1.115, 6.487, -12.774], [2.996, 5.139, -13.307], [-6.498, 3.255, -13.26], [-3.507, 5.845, -13.343], [-2.518, 2.013, -13.134], [1.44, 6.667, -12.197], [-0.076, 5.542, -10.682], [3.201, 5.477, -10.856], [-1.615, 2.708, -10.756], [-4.778, 2.818, -10.632], [-3.143, 5.526, -10.69], [1.592, 2.751, -10.725], [-0.02, 3.666, -10.116], [1.599, 6.42, -10.056], [-6.405, 3.693, -10.045], [-3.17, 3.693, -10.037], [-1.577, 8.197, -10.791], [-1.576, 0.85, -10.098], [3.182, 3.655, -10.089], [-1.616, 6.437, -9.933], [1.598, 6.434, -8.101], [-0.008, 3.673, -8.123], [-3.184, 3.686, -8.084], [-1.59, 0.894, -8.144], [3.184, 3.68, -8.121], [-1.6, 6.446, -8.021], [-6.392, 3.684, -8.088], [6.374, 5.531, -7.439], [1.588, 2.767, -7.475], [-4.787, 2.758, -7.473], [-1.593, 2.743, -7.486], [0.008, 5.507, -7.461], [-3.206, 5.52, -7.442], [3.191, 5.516, -7.478], [-4.784, 2.758, -5.51], [-3.198, 5.52, -5.494], [-1.593, 2.754, -5.52], [0.004, 5.514, -5.502], [-0.003, 0.006, -5.493], [1.592, 2.764, -5.514], [3.19, 5.52, -5.517], [-6.374, 3.685, -4.875], [3.182, 3.684, -4.872], [-3.187, 3.675, -4.878], [-1.593, 6.441, -4.876], [-1.599, 0.92, -4.872], [-0.003, 3.675, -4.876], [1.596, 6.441, -4.878], [-6.377, 3.682, -2.917], [3.188, 3.682, -2.917], [-3.188, 3.682, -2.917], [-1.594, 6.443, -2.917], [-1.594, 0.92, -2.917], [0.0, 3.682, -2.917], [1.594, 6.443, -2.917], [-4.783, 2.761, -2.277], [-3.188, 5.522, -2.277], [-1.594, 2.761, -2.277], [0.0, 5.522, -2.277], [0.0, 0.0, -2.277], [1.594, 2.761, -2.277], [3.188, 5.522, -2.277], [-4.783, 2.761, -0.32], [-3.188, 5.522, -0.32], [-1.594, 2.761, -0.32], [0.0, 5.522, -0.32], [0.0, 0.0, -0.32], [1.594, 2.761, -0.32], [3.188, 5.522, -0.32], [-6.377, 3.682, 0.32], [3.188, 3.682, 0.32], [-3.188, 3.682, 0.32], [-1.594, 6.443, 0.32], [-1.594, 0.92, 0.32], [0.0, 3.682, 0.32], [1.594, 6.443, 0.32], [-6.377, 3.682, 2.277], [3.188, 3.682, 2.277], [-3.188, 3.682, 2.277], [-1.594, 6.443, 2.277], [-1.594, 0.92, 2.277], [0.0, 3.682, 2.277], [1.594, 6.443, 2.277], [-4.783, 2.761, 2.917], [-3.188, 5.522, 2.917], [-1.594, 2.761, 2.917], [0.0, 5.522, 2.917], [0.0, 0.0, 2.917], [1.594, 2.761, 2.917], [3.188, 5.522, 2.917], [-4.781, 2.765, 4.876], [-3.185, 5.525, 4.875], [-1.592, 2.762, 4.877], [-0.001, 5.526, 4.875], [0.001, 0.003, 4.876], [1.593, 2.765, 4.875], [3.192, 5.526, 4.878], [-6.376, 3.686, 5.5], [3.19, 3.683, 5.495], [-3.184, 3.684, 5.502], [-1.593, 6.448, 5.506], [-1.59, 0.924, 5.51], [-0.0, 3.687, 5.504], [1.594, 6.446, 5.497], [3.193, 3.682, 7.452], [1.593, 6.448, 7.455], [-6.377, 3.686, 7.46], [-1.593, 6.456, 7.47], [-3.177, 3.688, 7.464], [-0.006, 3.692, 7.466], [-1.582, 0.927, 7.478], [-4.777, 2.768, 8.071], [3.188, 5.523, 8.065], [-0.0, 5.532, 8.097], [1.592, 2.771, 8.078], [-1.581, 8.291, 8.111], [-3.185, 5.53, 8.087], [-1.589, 2.767, 8.107], [-4.768, 2.772, 10.026], [3.179, 5.51, 10.018], [-0.011, 5.555, 10.063], [1.593, 2.775, 10.032], [-1.568, 8.294, 10.098], [-3.194, 5.531, 10.06], [-1.602, 2.761, 10.089], [-6.346, 3.702, 10.676], [1.6, 6.458, 10.643], [-1.594, 0.915, 10.633], [0.001, 3.704, 10.673], [-3.19, 3.694, 10.661], [-1.598, 6.452, 10.702], [3.177, 3.677, 10.662], [4.527, 5.811, 12.37], [-3.173, 3.722, 12.551], [-5.777, 4.111, 12.752], [1.935, 6.486, 12.803], [3.297, 3.807, 12.58], [0.058, 3.856, 12.81], [-1.993, 6.438, 12.908], [-1.795, 2.018, 14.118], [1.939, 4.347, 14.451], [0.001, 5.873, 14.539], [0.827, 2.197, 14.748], [-4.24, 2.96, 14.586], [4.266, 4.879, 14.639], [-2.322, 4.526, 14.623], [-4.6, 5.36, 15.741], [-2.026, 6.447, 16.026], [-6.54, 2.648, 15.634], [-3.891, 0.826, 16.073], [-0.401, 3.907, 16.184], [-0.885, 0.81, 16.12], [0.169, 6.132, 17.387], [4.122, 4.702, 17.327], [-3.074, 3.4, 16.995], [1.02, 1.984, 17.309], [1.766, 4.244, 18.583], [-2.239, 5.685, 18.593], [-1.467, 1.527, 18.491], [-5.454, 2.889, 18.735], [-3.86, 1.052, 18.6], [-7.808, 2.451, 18.008], [-0.657, 3.818, 18.669], [-4.613, 5.142, 18.289], [0.186, 6.079, 19.91], [4.066, 4.768, 19.859], [-2.997, 3.356, 19.773], [0.932, 2.01, 19.863], [-3.88, 1.133, 21.238], [-7.852, 2.438, 20.779], [-0.608, 3.839, 21.198], [-4.616, 5.156, 20.901], [1.822, 4.283, 21.292], [-2.242, 5.686, 21.258], [-1.463, 1.531, 21.066], [-5.566, 2.948, 21.49], [0.134, 6.129, 22.45], [4.203, 4.703, 22.356], [-2.986, 3.44, 22.374], [0.962, 2.033, 22.452]]}}], "notes_on_the_results": {"notes": ["at this strain the contact's ideal crystal is unstable, and distorts in the cell as it does in the bulk; the interface energy is rough, since a thin film needn't distort just as that bulk does, and each 0.03 eV an atom between them is worth about 0.3 J/m², or 19% of the interface energy"]}, "run_times": ["structure search with the learned potential PET-MAD (192 atoms): 1,208 s on 16 vCPUs (AMD EPYC).", "r²SCAN relaxation in our DFT code (192 atoms): 311 s on 16 vCPUs (AMD EPYC).", "r²SCAN single point in our DFT code (192 atoms): 2,448 s on 16 vCPUs (AMD EPYC).", "relaxation of the strained bulk contact with the learned potential PET-MAD (6 atoms): 12 s on 4 vCPUs (AMD EPYC).", "relaxations of a shaken bulk supercell with the learned potential PET-MAD (48 atoms): 64 s on 16 vCPUs (AMD EPYC).", "r²SCAN relaxation of a bulk supercell of the contact in our DFT code (48 atoms): 32 s on 16 vCPUs (AMD EPYC).", "r²SCAN single point of a bulk supercell of the contact in our DFT code, 2 runs (48 atoms): 27 to 116 s each on 16 vCPUs (AMD EPYC, Intel Xeon).", "r²SCAN single points of the bulk references in our DFT code (6 atoms): 9 s on 16 vCPUs (Intel Xeon)."]}